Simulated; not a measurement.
{"formula": "V2PtN", "space_group": "R-3m", "property": "plasma frequency and Fermi velocity", "method": {"name": "r²SCAN", "program": "The DFT code and BoltzTraP2 26.3.1", "known_error": "In our tests on 28 metals, its plasma frequencies missed the measured ones by 13% in the median and were mostly too high, most of all in the magnets Fe and FeSn, at 1.7 and 2.6 times the measured."}, "notes": ["BoltzTraP2 interpolated the bands from 266 irreducible k-points. The sums over the Fermi surface are at 300 K, without spin–orbit coupling. The plasma frequency is Drude's, unscreened. All electrons are taken to have one mean free path λ, which isn't calculated. Correlations that make electrons heavier are left out.", "These are the figures of the magnetic order that is given, and can change much with that order."], "caution": "The crystal's structure or ground state is in some doubt; see the notes after the results.", "values": {"plasma_frequency_eV": 5.02, "rms_fermi_velocity_1e5_m_per_s": 4.25, "resistivity_times_mean_free_path_1e-16_ohm_m2": 8.7, "lowest_plasma_frequency_eV": 2.99, "highest_plasma_frequency_eV": 5.77, "resistivity_times_mean_free_path_along_best_axis_1e-16_ohm_m2": 6.6, "resistivity_times_mean_free_path_along_worst_axis_1e-16_ohm_m2": 23.9}, "structure": {"cell": {"a": 2.88, "c": 19.468}, "sites": [["V", "6c", 0, 0, 0.2216], ["Pt", "3a", 0, 0, 0], ["N", "3b", 0, 0, 0.5]], "relaxed_in": "r²SCAN", "starting_structure": "a calculated one from the Alexandria database"}, "ground_state": {"method": "r²SCAN", "program": "dft", "energy_above_hull_meV_per_atom": 90, "magnetic_order": "antiferromagnetic"}, "notes_on_the_results": {"notes": ["The plasma frequency is 5.77 eV in the ab plane and 2.99 along c, with a root mean square of 5.02. On their own k-mesh, these sums have 0.62 states per eV and atom at the Fermi level.", "The resistivity times λ is 6.60 × 10⁻¹⁶ Ω m² in the ab plane and 23.9 along c, with a harmonic mean of 8.70.", "The remaining notes are on the crystal's structure and ground state.", "DFT often gives a metal weak moments that the real one lacks, so this one's may not be real."]}, "run_times": {"this_property": ["r²SCAN single point with band energies, 3 runs (8 atoms, 2,888 k-points, spin-polarised): from 19 s (bands at 266 k-points) to 32 s (bands at 111 k-points) on 16 vCPUs, summing to 75 s.", "BoltzTraP2, band interpolation and Boltzmann transport, 2 runs (8 atoms, 16 bands): 10 s (111 irreducible k-points) and 11 s (266 irreducible k-points) on 4 vCPUs (Intel Xeon).", "Together these used 21 vCPU-minutes."]}}